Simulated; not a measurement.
{"formula": "Co7Rh", "space_group": "P-6m2", "property": "plasma frequency and Fermi velocity", "method": {"name": "r²SCAN", "program": "The DFT code and BoltzTraP2 26.3.1", "known_error": "In our tests on 28 metals, its plasma frequencies missed the measured ones by 13% in the median and were mostly too high, most of all in the magnets Fe and FeSn, at 1.7 and 2.6 times the measured."}, "notes": ["BoltzTraP2 interpolated the bands from 189 irreducible k-points. The sums over the Fermi surface are at 300 K, without spin–orbit coupling. The plasma frequency is Drude's, unscreened. All electrons are taken to have one mean free path λ, which isn't calculated. Correlations that make electrons heavier are left out.", "These are the figures of the magnetic order that is given, and can change much with that order.", "The remaining notes are on the crystal's structure and ground state.", "r²SCAN puts the magnetic metals Cr, Fe and Co too low in energy beside many of their compounds, so one that has been made can seem unstable, most of all where that element is among its competing phases.", "r²SCAN can give a metal moments that are too large, or that the real one lacks, and can choose the wrong order."], "caution": "The crystal's structure or ground state is in some doubt; see the notes after the results.", "structure": {"cell": {"a": 5.038, "c": 4.063}, "sites": [["Co", "1a", 0, 0, 0], ["Co", "3j", 0.5046, 0.4954, 0], ["Co", "3k", 0.8331, 0.1669, 0.5], ["Rh", "1d", "1/3", "2/3", 0.5]], "relaxed_in": "r²SCAN", "starting_structure": "a calculated one from the Alexandria database"}, "values": {"plasma_frequency_eV": 5.54, "rms_fermi_velocity_1e5_m_per_s": 4.18, "resistivity_times_mean_free_path_1e-16_ohm_m2": 8.62, "lowest_plasma_frequency_eV": 5.44, "highest_plasma_frequency_eV": 5.72, "resistivity_times_mean_free_path_along_best_axis_1e-16_ohm_m2": 6.85, "resistivity_times_mean_free_path_along_worst_axis_1e-16_ohm_m2": 9.9, "spin_polarisation_of_current_percent": 48}, "ground_state": {"method": "r²SCAN", "program": "dft", "energy_above_hull_meV_per_atom": 39, "magnetic_order": "ferromagnetic"}, "notes_on_the_results": {"notes": ["The plasma frequency is 5.44 eV in the ab plane and 5.72 along c, with a root mean square of 5.54.", "The resistivity times λ is 9.90 × 10⁻¹⁶ Ω m² in the ab plane and 6.85 along c, with a harmonic mean of 8.62.", "The mean plasma frequency is 4.77 eV for the majority spin and 2.82 eV for the minority spin, which add in squares. In these sums the two spins have 0.13 and 0.62 states per eV and atom, with root-mean-square velocities of 8.62 and 2.34 × 10⁵ m/s. With one relaxation time, the current's spin polarisation is 48%, in favour of the majority spin.", "The remaining notes are on the crystal's structure and ground state.", "The ground state leaves out spin–orbit coupling, which is strong on Rh, and can change or remove the moments, and with them the order and any gap."]}, "run_times": {"this_property": ["r²SCAN single point with band energies, 3 runs (8 atoms, 1,200 k-points, spin-polarised): from 16 s (bands at 84 k-points) to 30 s (bands at 320 k-points) on 16 vCPUs (AMD EPYC), summing to 69 s.", "BoltzTraP2, band interpolation and Boltzmann transport, 2 runs (8 atoms, 19 bands): 37 s (189 irreducible k-points) and 41 s (84 irreducible k-points) on 4 vCPUs (Intel Xeon).", "Together these used 24 vCPU-minutes."]}}